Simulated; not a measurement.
{"formula": "VHBr4", "space_group": "C2/c", "property": "magnetocrystalline anisotropy and orbital moments", "method": {"name": "r²SCAN with spin–orbit coupling, in the projected form, by second variation", "program": "dft", "known_error": "Our tests hardly cover such a crystal, and so don't give its error. r²SCAN has no unique form for spins that can tilt. On 60 random magnets with small cells, in the DFT code but with older PAW data and coarser k-meshes, the spin–orbit part in its multicollinear form, which we trust less, differed from the projected form's by a median of 21%, and had the other sign for 6. In the projected form, second variation came within 10% of self-consistent runs for 56 of the 58 of those that had both."}, "notes": ["These values belong to the calculated collinear order, which may well not be the real one, and another order would have others.", "The anisotropy is for 0 K, and includes the dipolar energy. We haven't tested the orbital moments against measurements.", "An element's sites are numbered as they come in the structure.", "The remaining notes are on the crystal's structure and ground state.", "In our tests on five chlorides and bromides, the gap in r²SCAN with a U was up to 1.5 eV too narrow.", "r²SCAN+U+rVV10 can choose the wrong magnetic order, or give one to a crystal that really has none."], "caution": "Some of these results are doubtful; see the notes after them.", "values": {"anisotropy_constant_MJ_per_m3": 0.021, "anisotropy_energy_meV_per_magnetic_atom": 0.023, "easy_axis": "b", "hard_axis": "[0.63 0 1]", "direction_is_clear_of_the_known_error": false, "spin_magnetisation_T": 0.14, "orbital_moments_μB": {"spins along b": {"V": -0.022, "Br1": 0.003}, "spins along [2 0 −1]": {"V": -0.021, "Br1": 0.003}}}, "structure": {"cell": {"a": 5.945, "b": 17.84, "c": 6.507, "beta": 92.38}, "sites": [["V", "4e", 0, 0.0499, 0.25], ["H", "4e", 0, 0.647, 0.25], ["Br", "8f", 0.238, 0.0488, 0.5889], ["Br", "8f", 0.251, 0.1528, 0.1108]], "relaxed_in": "r²SCAN+U+rVV10 (U = 1 eV on V)", "starting_structure": "a calculated one from the Alexandria database"}, "ground_state": {"method": "r²SCAN+U+rVV10", "program": "dft", "energy_above_hull_meV_per_atom": 52, "magnetic_order": "ferromagnetic", "kind_of_order_is_decided_in_this_method": false}, "notes_on_the_results": {"notes": ["These values may be far off, even in sign, since it is an insulator whose V has 2 of one spin's d orbitals, and none of the other's, over 80% full.", "Spin–orbit coupling is added to the collinear state by second variation. In r²SCAN the spin moments within atomic spheres are V 1.84 μB. This calculation leaves out the U, so its moments and gap differ from the ground state's. Without spin–orbit coupling, and on a rough k-mesh, the gap is about 0.8 eV.", "The easiest direction comes out as b. Spins along [2 0 −1] cost 0.023 meV per magnetic atom more, and along [0.63 0 1], the hardest, 0.461. The barrier between the first two is K = 0.021 MJ/m³. K is less than semilocal functionals usually miss by in an insulator, so which direction is easier isn't settled.", "In meV per magnetic atom, the energy along [2 0 −1] less that along b is made of +0.0258 from spin–orbit coupling in second variation and −0.0030 from the dipolar fields between the atoms (without a sample's shape). Half the change in each element's spin–orbit energy is V +0.0018, H +0.0000, Br +0.0228. That splits what two elements cause together equally between them, and would add up to the first part if second order were exact.", "Orbital moments are means over a site's atoms, projected on orthogonalised (Löwdin) atomic orbitals, in second variation, and positive where parallel to the atom's spin.", "The anisotropy field 2|K|/M would be 0.393 T and the hardness 1.21, but no field, magnetic hardness or energy product is given as a value, since K's sign isn't settled.", "The dipolar part is summed over the spin density of the run without spin–orbit coupling. It leaves out each atom's field on itself, taking an atom to be all the points that lie nearest to it.", "In its projected form, r²SCAN sees the spin density only along the direction that is being tested, so a tilt of the spins away from that direction has no exchange field.", "The finest k-mesh has 384 points, with a smearing of 0.05 eV. The directions are compared by their free energies at that smearing. The PAW data and the cutoff, of 561 eV, are the defaults of the DFT code.", "The remaining notes are on the crystal's structure and ground state.", "The magnetic order is undecided, since the lowest states are too close to rank with confidence."]}, "run_times": {"this_property": ["r²SCAN single point, 2 runs (12 atoms, spin-polarised): 32 s (48 k-points) and 33 s (36 k-points) on 4 vCPUs (Intel Xeon).", "NumPy and SciPy, dipolar sum over the spin density: 19 s on 4 vCPUs (Intel Xeon).", "r²SCAN single point with force-theorem magnetic anisotropy, continued from the converged state, 2 runs (12 atoms, 48 k-points, spin-polarised): 92 s and 3.5 min (384-point k-mesh for the non-self-consistent bands) on 4 vCPUs (Intel Xeon).", "Together these used 26 vCPU-minutes."]}}